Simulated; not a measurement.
{"formula": "Ba2CdP2", "space_group": "Cmc2_1", "property": "refractive index and optical absorption", "method": {"name": "r²SCAN+rVV10 by independent particles, moved to HSE06's gap, without excitons, local fields, phonons or spin–orbit coupling", "program": "dft", "known_error": "In our tests on 54 crystals with direct gaps over 1.2 eV, it missed the refractive index measured below the gap by 3% on average, while Abbe numbers were about a quarter too high, and absorption near the edge was often only half the measured."}, "notes": ["The onsets share the error of HSE06's gap. In our tests on 150 semiconductors to which it gave 1 to 4 eV, HSE06 missed the measured gap by 0.3 eV on average, and was up to about 1 eV too narrow in ionic ones."], "caution": "Some of these results are doubtful; see the notes after them.", "structure": {"cell": {"a": 4.477, "b": 17, "c": 7.949}, "sites": [["Ba", "4a", 0, 0.0417, 0], ["Ba", "4a", 0, 0.2035, 0.3343], ["Cd", "4a", 0, 0.4054, 0.1454], ["P", "4a", 0, 0.1711, 0.7225], ["P", "4a", 0, 0.4424, 0.8035]], "relaxed_in": "r²SCAN+rVV10", "starting_structure": "a calculated one, made by putting other elements into a structure from the Materials Project or the Crystallography Open Database and relaxing it with the learned potential PET-OMat"}, "values": {"refractive_index_at_long_wavelengths": 2.94, "electronic_permittivity": 8.65, "refractive_index_at_589_nm": 3.55, "refractive_index_at_589_nm_by_polarisation": {"along a": 3.62, "along b": 3.51, "along c": 3.53}, "birefringence_at_long_wavelengths": 0.023, "birefringence_at_589_nm": 0.118, "abbe_number": null, "onset_of_direct_absorption_at_1_per_μm_eV": 1.63, "onset_above_band_gap_eV": 0.23, "onset_of_direct_absorption_at_10_per_μm_eV": 2.35, "direct_absorption_at_589_nm_per_μm": 5.8, "efficiency_of_an_ideal_solar_cell_0.5_μm_thick_by_direct_absorption_percent": 25.7}, "ground_state": {"method": "r²SCAN+rVV10", "program": "dft", "energy_above_hull_meV_per_atom": 0, "magnetic_order": "none"}, "notes_on_the_results": {"notes": ["Every transition is moved up by 0.36 eV, which makes the least direct gap 1.40 eV, as in HSE06. That is also its band gap.", "The transition across r²SCAN+rVV10's least direct gap, at Γ, is weak: its Kane energy 2|p|²/m is 0.37 eV, as a mean over polarisations (1.1 along a, 0.00 along b and 0.00 along c). The first transition at that point whose mean Kane energy is 1 eV or more lies 0.20 eV higher.", "Some polarisation reaches 1 per μm at 1.61 eV, and at 1.82 eV all of them do, a spread of 0.21 eV. By axis, it is first reached at 1.82 eV along a, 1.62 eV along b and 1.61 eV along c.", "Up to 8 eV, the mean ε₂, smoothed by 0.1 eV, has a peak of 13 at 3.8 eV.", "Light of 589 nm lies above the direct gap, so the index there is the real part of a complex one, which we haven't tested and which can change fast with the wavelength. The mean index rises by 0.3862 from 656 to 486 nm, for an Abbe number of 6.6, which doesn't count, since the crystal absorbs at or near those wavelengths.", "Sunlight (AM1.5G) offers 32.9 mA/cm² above the band gap of 1.40 eV, of which a film 500 nm thick on a mirror, with no reflection at its front, absorbs 25.5. With only the radiative loss of a perfect absorber with that gap, a film's efficiency would be 25.7%.", "The remaining notes are on the crystal's structure and ground state.", "At its size, the gap in r²SCAN+rVV10 is typically 20 to 40% too narrow, by our tests, and can be under half the real one."]}, "run_times": {"this_property": ["HSE06 single point with band energies (10 atoms, 48 k-points, bands at 2 k-points): 21 s on 16 vCPUs (AMD EPYC).", "r²SCAN+rVV10 single point with independent-particle optics (10 atoms, 60 k-points, 30-point k-mesh for the optics, 124 bands, k·p interpolation between the k-points): 62 s on 4 vCPUs (Intel Xeon).", "r²SCAN+rVV10 single point with independent-particle optics (10 atoms, 60 k-points, 1 k-point for the optics, 37 empty bands): 53 s on 4 vCPUs (Intel Xeon).", "Together these used 13 vCPU-minutes."]}}